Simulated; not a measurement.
{"formula": "Sc5Se7", "space_group": "C2/m", "property": "plasma frequency and Fermi velocity", "method": {"name": "r²SCAN", "program": "The DFT code and BoltzTraP2 26.3.1", "known_error": "In our tests on 28 metals, its plasma frequencies missed the measured ones by 13% in the median and were mostly too high, most of all in the magnets Fe and FeSn, at 1.7 and 2.6 times the measured."}, "notes": ["BoltzTraP2 interpolated the bands from 624 irreducible k-points. The sums over the Fermi surface are at 300 K, without spin–orbit coupling. The plasma frequency is Drude's, unscreened. All electrons are taken to have one mean free path λ, which isn't calculated. Correlations that make electrons heavier are left out."], "structure": {"cell": {"a": 12.623, "b": 3.744, "c": 11.638, "beta": 104.1}, "sites": [["Sc", "2a", 0, 0, 0], ["Sc", "4i", 0.1131, 0, 0.4231], ["Sc", "4i", 0.3001, 0, 0.1843], ["Se", "2d", 0, 0.5, 0.5], ["Se", "4i", 0.0391, 0, 0.7853], ["Se", "4i", 0.2586, 0, 0.6456], ["Se", "4i", 0.3417, 0, 0.9498]], "relaxed_in": "r²SCAN", "starting_structure": "a calculated one from the Alexandria database"}, "values": {"plasma_frequency_eV": 1.89, "rms_fermi_velocity_1e5_m_per_s": 3.69, "resistivity_times_mean_free_path_1e-16_ohm_m2": 57.6, "lowest_plasma_frequency_eV": 0.82, "highest_plasma_frequency_eV": 2.89, "resistivity_times_mean_free_path_along_best_axis_1e-16_ohm_m2": 25.8, "resistivity_times_mean_free_path_along_worst_axis_1e-16_ohm_m2": 229}, "ground_state": {"method": "r²SCAN", "program": "dft", "energy_above_hull_meV_per_atom": 67, "magnetic_order": "none"}, "notes_on_the_results": {"notes": ["The plasma frequency is 2.89 eV along b, 1.30 at 7° from a and 0.82 at 7° from the normal to the ab plane, with a root mean square of 1.89. On their own k-mesh, these sums have 0.22 states per eV and atom at the Fermi level.", "The resistivity times λ is 25.8 × 10⁻¹⁶ Ω m² along b, 112 at 7° from a and 229 at 7° from the normal to the ab plane, with a harmonic mean of 57.6."]}, "run_times": {"this_property": ["r²SCAN single point with band energies, 5 runs (12 atoms, 192 k-points): from 17 s (bands at 96 k-points) to 42 s (bands at 624 k-points) on 16 vCPUs (AMD EPYC), summing to 2.3 min.", "BoltzTraP2, band interpolation and Boltzmann transport, 3 runs (12 atoms, 3 bands): from 2 s (96 irreducible k-points) to 5 s (624 irreducible k-points) on 4 vCPUs (AMD EPYC), summing to 9 s.", "Together these used 37 vCPU-minutes."]}}